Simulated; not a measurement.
{"formula": "Fe5NiPt2", "space_group": "Pbam", "property": "magnetocrystalline anisotropy and orbital moments", "method": {"name": "r²SCAN with spin–orbit coupling, in the projected form, by second variation, summed by tetrahedra, without the spins' canting", "program": "dft", "known_error": "On 20 ferromagnetic metals in our tests, given their measured structures and orders, it had the measured easy direction for 16 and the anisotropy constant within a factor of two for 10, but another order can reverse its sign. r²SCAN has no unique form for spins that can tilt. On 60 random magnets with small cells, in the DFT code but with smearing, older PAW data and coarser k-meshes, the spin–orbit part in its multicollinear form, which we trust less, differed from the projected form's by a median of 21%, and had the other sign for 6."}, "notes": ["The anisotropy field is 2K/M, the magnetic hardness is √(K/μ₀M²), and the bound on the energy product is for a coercivity as large as that field.", "The anisotropy is for 0 K, and includes the dipolar energy. We haven't tested the orbital moments against measurements.", "An element's sites are numbered as they come in the structure.", "The remaining notes are on the crystal's structure and ground state.", "r²SCAN puts the magnetic metals Cr, Fe and Co too low in energy beside many of their compounds, so one that has been made can seem unstable, most of all where that element is among its competing phases.", "r²SCAN can give a metal moments that are too large, or that the real one lacks, and can choose the wrong order."], "caution": "Some of these results are doubtful; see the notes after them.", "values": {"anisotropy_constant_MJ_per_m3": 0.31, "anisotropy_energy_meV_per_magnetic_atom": 0.034, "easy_axis": "a", "hard_axis": "c", "direction_is_clear_of_the_k_point_error": true, "anisotropy_field_T": 0.42, "magnetic_hardness_parameter": 0.34, "bound_on_the_energy_product_kJ_per_m3": 483, "spin_magnetisation_T": 1.86, "orbital_moments_μB": {"spins along a": {"Fe1": 0.083, "Fe2": 0.071, "Fe3": 0.064, "Ni": 0.035, "Pt": 0.092}, "spins along b": {"Fe1": 0.062, "Fe2": 0.091, "Fe3": 0.067, "Ni": 0.035, "Pt": 0.094}}}, "structure": {"cell": {"a": 5.26, "b": 10.616, "c": 3.685}, "sites": [["Fe", "2a", 0, 0, 0], ["Fe", "4g", 0.018, 0.2576, 0], ["Fe", "4h", 0.2449, 0.8812, 0.5], ["Ni", "2c", 0, 0.5, 0], ["Pt", "4h", 0.2432, 0.6267, 0.5]], "relaxed_in": "r²SCAN", "starting_structure": "a calculated one from the Alexandria database"}, "ground_state": {"method": "r²SCAN", "program": "dft", "energy_above_hull_meV_per_atom": 25, "magnetic_order": "ferromagnetic"}, "notes_on_the_results": {"notes": ["Spin–orbit coupling is added to the collinear state by second variation. In r²SCAN the spin moments within atomic spheres are Fe1 3.11, Fe2 3.12, Fe3 3.07, Ni 0.82, Pt 0.38 μB. The magnetic atoms are taken to be those of Fe1, Fe2, Fe3 and Ni.", "The easiest direction is a. Spins along b cost 0.0335 meV per magnetic atom more, and along c, the hardest, 0.2410. The barrier between the first two is K = 0.313 MJ/m³, to within about 0.126 from the k-points and how they are summed.", "In meV per magnetic atom, the energy along b less that along a is made of +0.0055 from spin–orbit coupling in second variation with smearing, +0.0269 from removing the smearing and +0.0011 from the dipolar fields between the atoms (without a sample's shape). Half the change in each element's spin–orbit energy is Fe −0.0715, Ni −0.0054, Pt +0.0946. That splits what two elements cause together equally between them, and would add up to the first part if second order were exact. The shares leave out what removing the smearing adds, so they are at best a rough guide to which element causes the anisotropy.", "Orbital moments are means over a site's atoms, projected on orthogonalised (Löwdin) atomic orbitals, in second variation, and positive where parallel to the atom's spin.", "The elements' parts nearly cancel, so second variation may be far off a self-consistent result.", "The dipolar part is summed over the spin density of the run without spin–orbit coupling. It leaves out each atom's field on itself, taking an atom to be all the points that lie nearest to it.", "In its projected form, r²SCAN sees the spin density only along the direction that is being tested, so a tilt of the spins away from that direction has no exchange field. Symmetry lets the spins cant when they lie along some of these directions. The projected form leaves out the energy of that canting, which can exceed the whole anisotropy, and reverse its sign.", "The finest k-mesh has 5,832 points. The directions' energies are summed on it by tetrahedra, which have no smearing but converge more slowly with the k-mesh. The density, the spin and orbital moments and the elements' shares have a Gaussian smearing of 0.1 eV. The PAW data and the cutoff, of 627 eV, are the defaults of the DFT code."]}, "run_times": {"this_property": ["r²SCAN single point (16 atoms, 216 k-points, spin-polarised): 67 s on 8 vCPUs (Intel Xeon).", "NumPy and SciPy, dipolar sum over the spin density: 10 s on 8 vCPUs (Intel Xeon).", "r²SCAN single point with force-theorem magnetic anisotropy, continued from the converged state, 2 runs (16 atoms, 216 k-points, spin-polarised): 13 min (1,728-point k-mesh for the non-self-consistent bands) and 27 min (5,832-point k-mesh for the non-self-consistent bands) on 8 vCPUs (Intel Xeon).", "Together these used 5.5 vCPU-hours."]}}